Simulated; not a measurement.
{"formula": "Sc3InS", "space_group": "Pnma", "property": "surface energy and work function", "of": {"face": "(0 0 1)", "terminations": ["Sc, with S at 0.78 Å beneath it as cut", "In, with Sc at 0.63 Å beneath it as cut"]}, "method": {"name": "r²SCAN on a slab", "program": "dft", "known_error": "In our r²SCAN tests on four faces of Fe and Ni, work functions were 0.25 to 1.0 eV too low, and Fe's mean surface energy matched measurement; other magnets' are untested."}, "notes": ["The slab was started in the crystal's magnetic order, and no other was tried at the face.", "The surface stress is rough: in our test on one face of a metal, it went from 0.8 to 1.9 N/m with the mesh and the thickness.", "The cut breaks 19.5 Sc–Sc (3.33 to 3.60 Å), 16.3 Sc–In (3.03 to 3.39 Å) and 3.3 Sc–S (2.50 Å) bonds per nm², for the two new faces together.", "The slab's two sides differ, so its energy and stress are their means, and any pair of numbers is in the order of the terminations.", "The slab is bare and stoichiometric. A learned potential (PET-OMat) chose its cut and starting positions, from which r²SCAN relaxed it, with its middle held. A reconstruction may have been missed, and no other thickness was tried."], "caution": "The crystal's structure or ground state is in some doubt; see the notes after the results.", "values": {"mean_surface_energy_J_per_m2": 1.29, "work_function_eV": [3.27, 3.99], "mean_tensile_surface_stress_averaged_over_directions_N_per_m": 1.0, "outer_atoms_move_out_from_slab_middle_A": [{"Sc": -0.15}, {"In": -0.09}]}, "structure": {"cell": {"a": 8.398, "b": 3.658, "c": 13.86}, "sites": [["Sc", "4c", 0.034, 0.25, 0.1126], ["Sc", "4c", 0.1651, 0.25, 0.5054], ["Sc", "4c", 0.2938, 0.25, 0.7839], ["In", "4c", 0.4257, 0.25, 0.1705], ["S", "4c", 0.156, 0.25, 0.9437]], "relaxed_in": "r²SCAN", "starting_structure": "a calculated one from the Alexandria database", "slab": {"atoms": 20, "thickness_A": 13.9, "surface_cell": {"a": 3.66, "b": 8.4, "gamma": 90.0}}}, "ground_state": {"method": "r²SCAN", "program": "dft", "energy_above_hull_meV_per_atom": 7, "magnetic_order": "antiferromagnetic", "kind_of_order_is_decided_in_this_method": false}, "notes_on_the_results": {"notes": ["Another cut of this face gives 1.37 J/m², as the mean of its two sides.", "The remaining notes are on the crystal's structure and ground state.", "The magnetic order is undecided, since the lowest states are too close to rank with confidence. Only some starts reach its moments, and DFT often gives such a metal moments that the real one lacks, so this one's may not be real."]}, "run_times": {"this_property": ["The learned potential PET-OMat, first guess at the structure, which DFT may not use (20 atoms): 7 s on 4 vCPUs (Intel Xeon).", "The learned potential PET-OMat, screening and relaxations of candidate slabs, 4 runs: from 40 s (at most 96 atoms, 1 face) to 2.7 min (at most 96 atoms, 13 faces) on 16 vCPUs (AMD EPYC), summing to 6.5 min.", "r²SCAN relaxation in a fixed cell, 4 runs (spin-polarised, cell with vacuum): from 2.7 min (20 atoms, 50 k-points, 4 steps) to 9.5 min (40 atoms, 30 k-points, 7 steps) on 16 vCPUs, summing to 24 min.", "r²SCAN single point, 8 runs (spin-polarised): from 1.9 min (20 atoms, 105 k-points, cell with vacuum) to 9.9 min (40 atoms, 300 k-points) on 16 vCPUs, summing to 45 min.", "Together these used 20 vCPU-hours.", "These runs were for 4 cuts of its faces together."]}}